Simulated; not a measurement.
{"formula": "RbPd2F5", "space_group": "Imma", "property": "band gap", "method": {"name": "HSE06, without phonons or spin–orbit coupling", "program": "dft", "known_error": "In our one test on a magnet of a 4d or 5d metal HSE06's gap was about 2 eV wider than the measured one, and in 44 magnetic insulators of 3d metals it missed by 0.7 eV on average."}, "notes": ["Excitations within a partly filled d shell can absorb light far below this gap.", "Coordinates of k are in the reciprocal axes of the conventional cell.", "The remaining notes are on the crystal's structure and ground state.", "r²SCAN can choose the wrong magnetic order, or give one to a crystal that really has none."], "structure": {"cell": {"a": 6.306, "b": 7.747, "c": 10.636}, "sites": [["Rb", "4e", 0, 0.25, 0.6007], ["Pd", "4a", 0, 0, 0], ["Pd", "4c", 0.25, 0.25, 0.25], ["F", "4e", 0, 0.25, 0.9098], ["F", "16j", 0.2341, 0.0705, 0.381]], "relaxed_in": "r²SCAN", "starting_structure": "a calculated one from the Materials Project"}, "values": {"band_gap_eV": 2.57, "gap_type": "indirect, but nearly direct", "valence_top_at": "Γ", "conduction_bottom_at": "zone-boundary point k = (0.5, 0.5, 0)", "least_direct_gap_eV": 2.58, "least_direct_gap_at": "Γ"}, "ground_state": {"method": "r²SCAN", "program": "dft", "energy_above_hull_meV_per_atom": 4, "band_gap_eV": 0.88, "magnetic_order": "antiferromagnetic"}, "run_times": {"this_property": ["HSE06 single point with band energies (16 atoms, 36 k-points, bands at 2 k-points, spin-polarised): 54 s on 16 vCPUs (AMD EPYC)."]}}